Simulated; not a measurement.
{"formula": "PdCu4Au3", "space_group": "Pmma", "property": "optical response and colour of a metal", "method": {"name": "r²SCAN", "program": "dft", "known_error": "In our tests on 21 metals, its reflectance near 633 nm missed the measured one by 4 percentage points in the median, but by 19 to 28 in copper, TiN and AuAl₂, and in an earlier test by 38 in VN."}, "notes": ["The spectrum is that of independent particles, without local fields or spin–orbit coupling. The free electrons' damping isn't calculated, but taken as 0.1 eV. The transitions between bands are smeared by 0.1 eV, and their lifetimes, which would smooth peaks and dips, are left out.", "A reflectance is a flat surface's at normal incidence, and the colour is that of its mirror reflection in daylight. They and ε are means over polarisations. The film is free-standing and has that mean ε, and the sunlight is AM1.5G. The sphere is far smaller than the wavelength, and a value for a range is a mean over photon energy.", "r²SCAN puts the filled d bands of Cu and Au too high, so any transitions from them begin too low, in a true metal by some tenths of an eV.", "The lowest plasmon is taken as the first energy at which ε₁ rises through zero with an ε₂ under 2, or under 5 if that zero is sharp."], "values": {"unscreened_plasma_energy_of_free_electrons_eV": 6.97, "least_unscreened_plasma_energy_over_polarisations_eV": 6.27, "polarisation_of_plasmon_and_onset": "along a", "lowest_plasmon_eV": null, "interband_onset_eV": null, "reflectance_percent": {"450 nm": 55, "550 nm": 63, "633 nm": 67, "650 nm": 68}, "permittivity_at_633_nm": {"ε1": -11, "ε2": 13}, "interband_ε2": {"0.5 eV": 49, "0.75 eV": 27, "1 eV": 22, "1.25 eV": 17, "1.5 eV": 14, "2 eV": 12, "3 eV": 8.2, "5 eV": 4.7}, "plasmonic_quality_−ε1/ε2_at_633_nm": 0.84, "colour_CIELAB": {"L*": 84, "a*": 0, "b*": 7, "C*": 7}, "sunlight_absorbed_by_an_opaque_piece_percent": 27, "daylight_through_a_10_nm_film_percent": 33, "width_of_hyperbolic_range_eV": 0.0, "absorption_of_a_small_sphere_in_water_um2_per_um3": {"400 to 700 nm": 24, "700 to 1350 nm": 3.7}, "mean_interband_ε2_from_800_to_2500_nm": 23}, "structure": {"cell": {"a": 8.894, "b": 5.634, "c": 4.528}, "sites": [["Pd", "2a", 0, 0, 0], ["Cu", "4h", 0, 0.2456, 0.5], ["Cu", "4k", 0.25, 0.2452, 0.1029], ["Au", "2b", 0, 0.5, 0], ["Au", "2e", 0.25, 0, 0.5998], ["Au", "2f", 0.25, 0.5, 0.5934]], "relaxed_in": "r²SCAN", "starting_structure": "a calculated one from the Alexandria database"}, "ground_state": {"method": "r²SCAN", "program": "dft", "energy_above_hull_meV_per_atom": 11, "magnetic_order": "none"}, "notes_on_the_results": {"notes": ["The free electrons' plasma energy is 6.97 eV (7.3 along a, 6.3 along b and 7.3 along c). The plasmon is given for light polarised along a, where the crystal conducts best. That polarisation's ε₁ first rises through zero at 6.10 eV, but with an ε₂ of 4.1 that is too damped to count as a plasmon. With such a loss a zero counts only if its width is under a fifth of its energy, and this one's width is more than that energy. That polarisation has no plasmon up to 24 eV.", "For light polarised along a, the ε₂ of the transitions between bands is already over 1 at 0.3 eV, the lowest energy that is looked at, so no onset is given.", "At 633 nm, depending on the polarisation, it reflects 66% along a, 70% along b and 66% along c, a contrast of 3 points by the unrounded values.", "The absorption of a small sphere of it in water has no strong, clear peak between 0.5 and 5 eV, but rises to 89 μm² per μm³ by 5 eV. The sphere's plasmon needs ε₁ near −3.5 and a small ε₂.", "From 5.82 eV to 6.39 eV, ε₁ is negative for one polarisation and positive for another. But to count as hyperbolic it has to be larger in size than ε₂ in both, and no such range is 0.05 eV wide. Within that stretch it comes nearest at 6.10 eV, where ε is 0.00 + 4.1i along a, −0.17 + 3.8i along b and 0.18 + 4.1i along c."]}, "run_times": {"this_property": ["r²SCAN single point with independent-particle optics (16 atoms, 280 k-points, 140-point k-mesh for the optics, 235 bands, k·p interpolation between the k-points): 6.2 min on 4 vCPUs (Intel Xeon)."]}}